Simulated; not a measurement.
{"series": "cyclo[C(CF3)CHC(CF3)OSiHO]* → cyclo[C(CF3)CHC(CF3)OSiO]* + H*, on the clean faces of conductors", "what_changes": "the face", "about": "These values are gathered from the members' own records, and the series may have further members that aren't given here. A pair of members is compared in the methods that have both. The methods disagree on it if two put it in opposite orders, each by more than any stated margin, and it's otherwise too close to tell if one is within that margin. Signs are counted likewise. A percentage is null where the mean size is within the margin. Agreement between methods doesn't show that they're right.", "quantities": [{"quantity": "the reaction's energy, in eV", "methods_and_checks": ["Plane-wave PAW DFT. rev-vdW-DF2 made the structures and vibrations, from starts that learned potentials proposed, and r²SCAN+rVV10, optB88-vdW and RPBE are single points on those structures. optB88-vdW is close kin to rev-vdW-DF2, so their agreement shows little, and RPBE has no dispersion, so it binds large fragments too weakly. A star marks what is adsorbed. Each fragment is alone in its cell on a clean face, where a film that grows is crowded and rough. Energies are electronic, with no zero-point energy unless they say so. Against 9 binding energies of H, O and small molecules on Ru, Rh and Ir, derived from measurements, the mean absolute error was 0.33 eV (29% of the mean size) in rev-vdW-DF2, 0.49 (43%) in r²SCAN+rVV10, 0.33 (29%) in optB88-vdW and 0.29 (25%) in RPBE. In rev-vdW-DF2, all of them were too strong. RPBE's error is mostly that of NH₃ and two alkanes, which it binds too weakly or not at all. In rev-vdW-DF2, 7 differences between them of over 0.2 eV (0.61 on average) were 25% off, and 100% had the right sign. So rev-vdW-DF2 missed our pass mark (0.2 eV and 25%, with differences under 50% off and 85% right in sign). Trends between faces are barely tested. No measured case had a halogen, a precursor or a large ligand, or was on Mo or a compound."], "members": [{"member": "Cu(111)", "rev-vdW-DF2": 0.27, "r²SCAN+rVV10": 0.33, "optB88-vdW": 0.38, "RPBE": -0.49}, {"member": "Ir(111)", "rev-vdW-DF2": 0.21, "r²SCAN+rVV10": 0.21, "optB88-vdW": 0.25, "RPBE": -0.06}, {"member": "Ir(211)", "rev-vdW-DF2": -0.71, "r²SCAN+rVV10": -0.87, "optB88-vdW": -0.55, "RPBE": -0.6}, {"member": "Rh(111)", "rev-vdW-DF2": 0.17, "r²SCAN+rVV10": 0.2, "optB88-vdW": 0.22, "RPBE": -0.09}], "agreement": {"margin": 0.05, "all methods but RPBE": {"on_each_member's_sign": {"agree": 4, "disagree": 0}, "on_each_pair's_order": {"agree": 5, "disagree": 0, "too_close_to_tell": 1}}, "all methods": {"on_each_member's_sign": {"agree": 1, "disagree": 3}, "on_each_pair's_order": {"agree": 3, "disagree": 2, "too_close_to_tell": 1}}, "r²SCAN+rVV10 against rev-vdW-DF2": {"on_each_member's_sign": {"agree": 4, "disagree": 0}, "on_each_pair's_order": {"agree": 5, "disagree": 0, "too_close_to_tell": 1}, "mean_difference": -0.0175, "mean_absolute_difference_as_percent_of_the_mean_size": 18.4, "mean_absolute_difference_in_changes_between_members_as_percent_of_their_mean_size": 23.2}, "optB88-vdW against rev-vdW-DF2": {"on_each_member's_sign": {"agree": 4, "disagree": 0}, "on_each_pair's_order": {"agree": 5, "disagree": 0, "too_close_to_tell": 1}, "mean_difference": 0.09, "mean_absolute_difference_as_percent_of_the_mean_size": 26.5, "mean_absolute_difference_in_changes_between_members_as_percent_of_their_mean_size": 14.1}, "RPBE against rev-vdW-DF2": {"on_each_member's_sign": {"agree": 1, "disagree": 3}, "on_each_pair's_order": {"agree": 3, "disagree": 2, "too_close_to_tell": 1}, "mean_difference": -0.295, "mean_absolute_difference_as_percent_of_the_mean_size": 102.9, "mean_absolute_difference_in_changes_between_members_as_percent_of_their_mean_size": 87.9}}}, {"quantity": "the barrier, as the rise from the reactants to the highest of them, the top and the products, in eV", "methods_and_checks": ["Plane-wave PAW DFT. rev-vdW-DF2 made the structures and vibrations, from starts that learned potentials proposed, and r²SCAN+rVV10, optB88-vdW and RPBE are single points on those structures. optB88-vdW is close kin to rev-vdW-DF2, so their agreement shows little, and RPBE has no dispersion, so it binds large fragments too weakly. A star marks what is adsorbed. Each fragment is alone in its cell on a clean face, where a film that grows is crowded and rough. Energies are electronic, with no zero-point energy unless they say so. Against 15 barriers of small molecules on Ru, Rh, Ir and NiAl, derived from measurements (three are those of functionals that match molecular beams, one of them RPBE), the mean absolute error was 0.41 eV (46% of the mean size) in rev-vdW-DF2, 0.50 (55%) in r²SCAN+rVV10, 0.35 (39%) in optB88-vdW and 0.16 (18%) in RPBE. On average rev-vdW-DF2 put the 7 from the gas 0.56 eV (77%) too low, the 5 splittings on the surface 0.29 eV (31%) too low and the 3 recombinations 0.28 eV (22%) too high. In rev-vdW-DF2, 29 differences between them of over 0.2 eV (0.87 on average) were 58% off, and 86% had the right sign. So rev-vdW-DF2 missed our pass mark (0.2 eV and 25%, with differences under 50% off and 85% right in sign). RPBE met it. Trends between faces are barely tested. No measured case had a halogen, a precursor or a large ligand, or was on Mo or a silicide."], "members": [{"member": "Cu(111)", "rev-vdW-DF2": 0.52, "r²SCAN+rVV10": 0.57, "optB88-vdW": 0.63, "RPBE": 0.0}, {"member": "Ir(111)", "note": "The saddle's mode hardly changes the reacting Si–H distance, so it's mainly another motion, such as a turn, a slide or an approach to the slab.", "rev-vdW-DF2": 0.76, "r²SCAN+rVV10": 0.84, "optB88-vdW": 0.75, "RPBE": 0.51}, {"member": "Ir(211)", "note": "The saddle's mode hardly changes the reacting Si–H distance, so it's mainly another motion, such as a turn, a slide or an approach to the slab.", "rev-vdW-DF2": 0.36, "r²SCAN+rVV10": 0.31, "optB88-vdW": 0.43, "RPBE": 0.46}, {"member": "Rh(111)", "rev-vdW-DF2": 0.38, "r²SCAN+rVV10": 0.4, "optB88-vdW": 0.42, "RPBE": 0.06}], "agreement": {"margin": 0.05, "all methods but RPBE": {"on_each_member's_sign": {"agree": 4, "disagree": 0}, "on_each_pair's_order": {"agree": 5, "disagree": 0, "too_close_to_tell": 1}}, "all methods": {"on_each_member's_sign": {"agree": 3, "disagree": 0, "too_close_to_tell": 1}, "on_each_pair's_order": {"agree": 2, "disagree": 3, "too_close_to_tell": 1}}, "r²SCAN+rVV10 against rev-vdW-DF2": {"on_each_member's_sign": {"agree": 4, "disagree": 0}, "on_each_pair's_order": {"agree": 5, "disagree": 0, "too_close_to_tell": 1}, "mean_difference": 0.025, "mean_absolute_difference_as_percent_of_the_mean_size": 9.9, "mean_absolute_difference_in_changes_between_members_as_percent_of_their_mean_size": 31.3}, "optB88-vdW against rev-vdW-DF2": {"on_each_member's_sign": {"agree": 4, "disagree": 0}, "on_each_pair's_order": {"agree": 5, "disagree": 0, "too_close_to_tell": 1}, "mean_difference": 0.0525, "mean_absolute_difference_as_percent_of_the_mean_size": 11.4, "mean_absolute_difference_in_changes_between_members_as_percent_of_their_mean_size": 29.1}, "RPBE against rev-vdW-DF2": {"on_each_member's_sign": {"agree": 3, "disagree": 0, "too_close_to_tell": 1}, "on_each_pair's_order": {"agree": 2, "disagree": 2, "too_close_to_tell": 2}, "mean_difference": -0.247, "mean_absolute_difference_as_percent_of_the_mean_size": 58.9, "mean_absolute_difference_in_changes_between_members_as_percent_of_their_mean_size": 144.0}}}]}